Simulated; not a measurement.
{"formula": "C18H20N4O4", "space_group": "P1", "property": "orbital make-up of the electronic states", "method": {"name": "r²SCAN+rVV10, with Löwdin's projections of the states", "program": "our DFT code", "known_error": "In our tests on 61 crystals, our DFT code and VASP agreed within 0.05 eV on a centre and 1 point on a share nine times in ten, but another choice of orbitals often changes a share by 10 to 60% of itself, and typically moves a centre by 0.1 eV, or by 0.3 for an early metal's d and 0.7 for a metal's p."}, "notes": ["Our DFT code projects the states on free atoms' orbitals, made orthogonal by Löwdin's method, and our own script averages over energy, so counts and shares are approximate.", "A shell's centre is the mean energy of the middle 80% of its filled states, over all its element's atoms, and its marks are the means around their 10% and 90% points. Its count includes its share of the bonds, so a formally empty shell has one too.", "Energies are from the valence-band top, and states are counted down to −12 eV. A shell may have gaps between its marks, so its centre is a mean and needn't be a level. Weight in a distant band can pull a mark far out, and the centre too.", "The shares of the highest filled and the lowest empty state are means over any states that are degenerate with them. Those within 0.3 eV can differ, since a flatter band nearby can outweigh that state.", "The rest of the states lies in shells that aren't named, such as most elements' outer s, or in no orbital, as between the atoms.", "The remaining notes are on the crystal's structure and ground state.", "In a crystal of molecules, the gap in r²SCAN+rVV10 was typically 35 to 45% narrower than by G₀W₀ in our tests."], "caution": "Some of these results are doubtful; see the notes after them.", "structure": {"cell": {"a": 5.161, "b": 7.648, "c": 10.388, "alpha": 81.66, "beta": 81.84, "gamma": 89.24}, "sites": [["C", "1a", 0, 0, 0], ["C", "1a", 0.0248, 0.9344, 0.2693], ["C", "1a", 0.2009, 0.0764, 0.0506], ["C", "1a", 0.2124, 0.0448, 0.1835], ["C", "1a", 0.2349, 0.9502, 0.4686], ["C", "1a", 0.2306, 0.8266, 0.5981], ["C", "1a", 0.3129, 0.5662, 0.0753], ["C", "1a", 0.3722, 0.4313, 0.2994], ["C", "1a", 0.3934, 0.6037, 0.941], ["C", "1a", 0.4684, 0.4633, 0.1559], ["C", "1a", 0.4864, 0.3775, 0.5225], ["C", "1a", 0.4904, 0.5648, 0.557], ["C", "1a", 0.6283, 0.5363, 0.8858], ["C", "1a", 0.6745, 0.2584, 0.5926], ["C", "1a", 0.7032, 0.3946, 0.1003], ["C", "1a", 0.7809, 0.4303, 0.9654], ["C", "1a", 0.8123, 0.8901, 0.0826], ["C", "1a", 0.8248, 0.8577, 0.2148], ["H", "1a", 0.0451, 0.8398, 0.6607], ["H", "1a", 0.095, 0.5792, 0.5648], ["H", "1a", 0.1308, 0.6174, 0.1198], ["H", "1a", 0.2087, 0.0859, 0.4898], ["H", "1a", 0.2731, 0.6861, 0.8795], ["H", "1a", 0.2877, 0.325, 0.5478], ["H", "1a", 0.3456, 0.1602, -0.0149], ["H", "1a", 0.368, 0.1043, 0.2222], ["H", "1a", 0.3892, 0.8625, 0.6485], ["H", "1a", 0.4253, 0.9436, 0.4078], ["H", "1a", 0.6192, 0.2464, 0.6986], ["H", "1a", 0.6935, 0.5675, 0.7812], ["H", "1a", 0.6605, 0.831, 0.0409], ["H", "1a", 0.6712, 0.1262, 0.565], ["H", "1a", 0.6831, 0.7696, 0.279], ["H", "1a", 0.7495, 0.4086, 0.3446], ["H", "1a", 0.8253, 0.3121, 0.1608], ["H", "1a", 0.8734, 0.3104, 0.5666], ["H", "1a", 0.89, 0.8149, 0.453], ["H", "1a", 0.9629, 0.3772, 0.922], ["O", "1a", 0.1368, 0.4403, 0.3426], ["O", "1a", 0.1449, 0.1335, 0.7894], ["O", "1a", 0.7009, 0.6397, 0.5603], ["O", "1a", 0.8008, 0.9632, 0.8221], ["N", "1a", 0.0291, 0.8997, 0.3998], ["N", "1a", 0.2587, 0.6425, 0.5784], ["N", "1a", 0.5557, 0.3923, 0.3801], ["N", "1a", 0.9812, 0.0343, 0.8629]], "relaxed_in": "r²SCAN+rVV10", "starting_structure": "a measured one from the Crystallography Open Database"}, "values": {"filled_shells": {"C 2p": {"electrons_per_atom": 2.7, "centre_eV": -5.25, "lower_mark_eV": -9.6, "upper_mark_eV": -1.6}, "H 1s": {"electrons_per_atom": 0.7, "centre_eV": -6.06, "lower_mark_eV": -10.4, "upper_mark_eV": -3.3}, "O 2p": {"electrons_per_atom": 4.5, "centre_eV": -3.52, "lower_mark_eV": -8.1, "upper_mark_eV": -1.2}, "N 2p": {"electrons_per_atom": 3.2, "centre_eV": -6.06, "lower_mark_eV": -10.1, "upper_mark_eV": -1.0}}, "shares_within_0.3_eV_of_the_valence_band_top_percent": {"C 2p": 49, "N 2p": 36, "O 2p": 9, "H 1s": 4, "the rest": 2}, "shares_within_0.3_eV_of_the_conduction_band_bottom_percent": {"O 2p": 39, "N 2p": 32, "C 2p": 26, "H 1s": 1, "the rest": 3}, "shares_of_the_highest_filled_state_percent": {"C 2p": 49, "N 2p": 36, "O 2p": 9, "H 1s": 4, "the rest": 1}, "shares_of_the_lowest_empty_state_percent": {"O 2p": 38, "N 2p": 32, "C 2p": 26, "H 1s": 1, "the rest": 3}}, "ground_state": {"method": "r²SCAN+rVV10", "program": "our DFT code", "energy_above_hull_meV_per_atom": 228, "magnetic_order": "none"}, "notes_on_the_results": {"notes": ["What a shell has below the lowest energy that is counted, as in the 2s bands of N, O and F, is left out, so its count can be short. That limit may run through a band here, so the marks and centres of H 1s and N 2p may depend on it.", "The remaining notes are on the crystal's structure and ground state.", "Its volume ends 6% smaller than in the measured structure from which it began. The calculation leaves out thermal and zero-point expansion."]}, "run_times": {"this_property": ["Our DFT code, r²SCAN+rVV10 single point with density of states (46 atoms, 60 k-points, 528-point k-mesh for the density of states): 2.8 min on 16 vCPUs (AMD EPYC)."]}}